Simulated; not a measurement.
{"formula": "Ag4SnTe5", "space_group": "I4/m", "property": "relaxed structure and formation energy", "method": {"name": "r²SCAN+rVV10", "program": "dft", "known_error": "On compounds with a large volume per atom in our tests, it missed measured formation enthalpies by 0.06 eV per atom and volumes by 1.7% on average. Its competing phases and elements may have used any of our builds. Put on one zero, their energies agreed within 0.13 meV per atom in nine of ten, but about one magnetic run in fifty ended in another state."}, "notes": ["A learned potential took the relaxation's first steps, and DFT finished it. No distortion of lower symmetry was looked for, except any that an order of spins or orbitals brings, so the crystal may be unstable against one.", "The values with spin–orbit coupling rest on a further run, with no atom moved. All the others leave it out.", "The hull is built from a list of measured and predicted phases of these elements, in the same method. Most of those were relaxed by a learned potential and then loosely by DFT, which in a few left the potential's cell as it was.", "In our tests the cohesive energies of 22 transition metals missed by 0.4 eV per atom on average, and a compound carries its elements' errors in proportion.", "The states at the Fermi level are averaged over about 0.1 eV.", "A label such as Te1 counts that element's sites, in the structure's order.", "The formation energy is relative to fcc Ag, grey Sn and trigonal Te.", "Our list of phases has no other structure of this formula, so none was compared."], "structure": {"cell": {"a": 9.3, "c": 5.868}, "sites": [["Ag", "8h", 0.2046, 0.3926, 0], ["Sn", "2a", 0, 0, 0], ["Te", "2b", 0, 0, 0.5], ["Te", "8h", 0.0953, 0.693, 0]], "relaxed_in": "r²SCAN+rVV10", "before_relaxation": {"source": "a calculated one from the Alexandria database", "space_group": "I4/m", "cell": {"a": 9.404, "c": 5.941}, "sites": [["Ag", "8h", 0.2043, 0.3923, 0], ["Sn", "2a", 0, 0, 0], ["Te", "2b", 0, 0, 0.5], ["Te", "8h", 0.0977, 0.6898, 0]]}}, "values": {"formation_energy_eV_per_atom": -0.083, "energy_above_hull_meV_per_atom": 37, "cohesive_energy_eV_per_atom": 2.95, "band_gap_eV": 0.0, "states_at_fermi_level_per_eV_per_atom": 0.51, "unenhanced_sommerfeld_coefficient_mJ_per_K2_per_mol_of_atoms": 1.2, "density_g_per_cm3": 7.77, "volume_Å3_per_atom": 25.38, "magnetic_order": "none", "formation_energy_with_spin_orbit_eV_per_atom": -0.081, "band_gap_with_spin_orbit_eV": 0.0, "states_at_fermi_level_with_spin_orbit_per_eV_per_atom": 0.5, "dimensions_of_bonding": 3, "is_polar": false, "nearest_neighbours_Å": {"Ag–Te": 2.9, "Sn–Te": 2.93}, "neighbours": {"Ag": "6 Te at 2.90 to 2.97 Å [AgTe₆ octahedron, angles 86 to 93°]", "Sn": "6 Te (2 at 2.93 and 4 at 2.99 Å) [SnTe₆ octahedron]", "Te1": "4 Ag at 2.92 Å and 2 Sn at 2.93 Å", "Te2": "5 Ag at 2.90 to 2.97 Å and 1 Sn at 2.99 Å"}, "lowest_mixture_of_other_formulas": [{"formula": "Ag2Te", "space_group": "P2_1/c", "share_of_atoms": 0.45, "formation_energy_eV_per_atom": -0.081, "structure_is_from": "the Materials Project"}, {"formula": "AgSnTe2", "space_group": "R-3m", "share_of_atoms": 0.4, "formation_energy_eV_per_atom": -0.208, "structure_is_by_analogy": true}, {"formula": "Te", "share_of_atoms": 0.15}], "energy_above_that_mixture_meV_per_atom": 37}, "notes_on_the_results": {"notes": ["Through its 6 Te, Ag shares edges with 9 Ag and 3 Sn, and corners with 5 Ag (Ag–Te–Ag 174 to 180°) and 1 Sn. Through its 6 Te, Sn shares edges with 12 Ag, and corners with 4 Ag and 2 Sn (Sn–Te–Sn 180°).", "The relaxed crystal is itself among the listed phases, one from Alexandria.", "No lower state came from starting with parallel or opposed spins. The first, coarse run had moments, which died in the relaxation."]}, "run_times": {"relaxation_and_ground_state": ["The learned potential PET-MAD, first guess at the structure, which DFT may not use (10 atoms): 13 s on 4 vCPUs (AMD EPYC).", "r²SCAN+rVV10 single point, 7 runs: from 7 s (10 atoms, 160 k-points, light settings) to 62 s (20 atoms, 96 k-points, spin-polarised, light settings) on 4 vCPUs, summing to 2.7 min.", "r²SCAN+rVV10 single point, 6 runs (spin-polarised, light settings): from 4 s to 20 s (both of those: 10 atoms, 160 k-points) on 16 vCPUs, summing to 76 s.", "r²SCAN+rVV10 relaxation (10 atoms, 160 k-points, spin-polarised, 5 steps): 14 s on 16 vCPUs (AMD EPYC).", "r²SCAN+rVV10 relaxation, 2 runs (10 atoms, 5 steps): 4 s (360 k-points) and 4 s (160 k-points, spin-polarised) on one H100 GPU.", "r²SCAN+rVV10 single point with band energies (10 atoms, 180 k-points, bands at 125 k-points): 37 s on 4 vCPUs (Intel Xeon 6975P-C).", "r²SCAN+rVV10 single point with density of states (10 atoms, 5×5×5 k-mesh, 10×10×10 k-mesh for the density of states): 20 s on 4 vCPUs (AMD EPYC 9R45).", "r²SCAN+rVV10+SOC single point with density of states (10 atoms, 5×5×5 k-mesh, 10×10×10 k-mesh for the density of states): 4 s on one H100 GPU.", "Together these used 39 vCPU-minutes and 12 s of an H100."]}}